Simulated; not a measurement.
{"formula": "C16H12N2O8", "space_group": "P-1", "property": "point defect", "of": {"defect": "O vacancy", "site": ["O", "2i", 0.3112, 0.172, 0.7237]}, "method": {"name": "HSE06 supercell at one k-point, with the atoms held where r²SCAN+rVV10 left them after a search in PBEsol, and corrected for its size", "program": "VASP 6.6.1, with our DFT code for the band gap and the permittivities, and pydefect 0.10.1 for the correction", "known_error": "Seven anion vacancies' levels were 0.5 eV from measured ones on average."}, "notes": ["Charges from +2 to −2 were calculated, in a supercell of 152 atoms whose images lie 10.2 Å apart. There, at one mean-value k-point, away from Γ, VASP relaxed ten defect structures with PBEsol, and then, with r²SCAN+rVV10, the best at each charge that the defect held. A relaxation stops, often at its first step in the second functional, once it is predicted to gain under 4 meV more in the first or 8 meV in the second, and that gain is counted. One that runs out of steps may have up to 50 meV left. The size correction (after Kumagai and Oba) uses a static permittivity of 2.9 to 4.4 by axis. Of three sites it is on the one that is lowest at a charge of 0, by 0.05 and 0.41 eV in PBEsol. Its other charges were started only there, and on another site its levels may differ. Of the eight sites that O has, only three were calculated.", "The remaining notes are on the crystal's structure and ground state.", "In a crystal of molecules, the gap in r²SCAN+rVV10 was typically 35 to 45% narrower than by G₀W₀ in our tests."], "caution": "Some of these results are doubtful; see the notes after them.", "values": {"host_band_gap_eV": 3.24, "stable_charges": [1, 0], "transition_levels": [{"charges": "+1/0", "above_valence_band_eV": 0.52, "below_conduction_band_eV": 2.72}]}, "structure": {"cell": {"a": 8.009, "b": 9.905, "c": 10.643, "alpha": 109.5, "beta": 95.32, "gamma": 111.68}, "sites": [["C", "2i", 0.0116, 0.2828, 0.444], ["C", "2i", 0.0396, 0.1712, 0.6302], ["C", "2i", 0.0665, 0.7506, 0.7943], ["C", "2i", 0.0426, 0.8982, 0.2849], ["C", "2i", 0.0543, 0.7821, 0.4536], ["C", "2i", 0.1078, 0.7974, 0.6879], ["C", "2i", 0.0997, 0.3767, 0.2259], ["C", "2i", 0.139, 0.4185, 0.1068], ["C", "2i", 0.1739, 0.4163, 0.4631], ["C", "2i", 0.2208, 0.4602, 0.3558], ["C", "2i", 0.2228, 0.922, 0.2784], ["C", "2i", 0.2365, 0.8097, 0.4455], ["C", "2i", 0.3068, 0.1416, 0.0555], ["C", "2i", 0.3188, 0.875, 0.3579], ["C", "2i", 0.3169, 0.9986, 0.1908], ["C", "2i", 0.343, 0.5871, 0.0243], ["H", "2i", 0.0346, 0.0654, 0.7749], ["H", "2i", 0.1632, 0.8132, 0.8945], ["H", "2i", 0.2358, 0.8995, 0.7074], ["H", "2i", 0.198, 0.155, -0.0012], ["H", "2i", 0.2393, 0.6222, 0.9903], ["H", "2i", 0.3157, 0.7778, 0.5093], ["H", "2i", 0.3504, 0.5604, 0.3751], ["H", "2i", 0.3689, 0.0774, 0.9861], ["H", "2i", 0.343, 0.4882, 0.9393], ["H", "2i", 0.4144, 0.2565, 0.1268], ["H", "2i", 0.4579, 0.8895, 0.3511], ["H", "2i", 0.4789, 0.686, 0.0662], ["O", "2i", 0.0338, 0.3457, 0.993], ["O", "2i", 0.2169, 0.0548, 0.1336], ["O", "2i", 0.2496, 0.5005, 0.6999], ["O", "2i", 0.3112, 0.172, 0.7237], ["O", "2i", 0.2967, 0.2162, 0.5384], ["O", "2i", 0.3016, 0.5416, 0.1375], ["O", "2i", 0.4467, 0.6262, 0.6071], ["O", "2i", 0.4685, 0.0099, 0.1737], ["N", "2i", 0.2288, 0.1885, 0.6306], ["N", "2i", 0.2994, 0.5207, 0.5994]], "relaxed_in": "r²SCAN+rVV10", "starting_structure": "a measured one from the Crystallography Open Database"}, "ground_state": {"method": "r²SCAN+rVV10", "program": "our DFT code", "energy_above_hull_meV_per_atom": 406, "magnetic_order": "none"}, "notes_on_the_results": {"notes": ["VASP then ran HSE06 on two of the defect's structures and on the perfect cell, with the atoms held. Those are the states that were stable in r²SCAN or might become so, and the hybrid hasn't tested any other charge. The valence-band top is the perfect cell's highest level, moved by r²SCAN's step from its k-point to the true top, and the gap of 3.2 eV is HSE06's by our DFT code.", "As the Fermi level rises through the gap, the defect's charge goes from +1 to 0. (+1/0) lies 0.52 eV above the valence-band top and 2.72 eV below the conduction-band bottom. No negative state was found to be stable in the gap.", "Counting from the valence-band top, the study from r²SCAN+rVV10's energies, in the same gap, has (+1/0) at 0.68 eV.", "At a charge of 0, its nearest N (at first 1.23 Å away) moves about 0.1 Å inwards. At a charge of +1, with one unpaired electron and 84% of the atoms' spin on one O and one N, its nearest N (at first 1.23 Å away) moves about 0.2 Å outwards.", "At a charge of +1, HSE06 leaves a force of 1.1 eV/Å, net of any in the perfect cell, on an atom, so that state might gain up to some tenths of an eV by relaxing.", "HSE06 often makes so wide a gap too narrow, by a few tenths of an eV or, in the widest, by over 2 eV, so levels may lie further from one edge or both than is given, and one just inside the true gap may be missed.", "The remaining notes are on the crystal's structure and ground state.", "Its volume ends 5% smaller than in the measured structure from which it began. The calculation leaves out thermal and zero-point expansion."]}, "run_times": {"this_property": ["Our DFT code, r²SCAN single point, 2 runs (76 atoms): 18 s (18 k-points) and 54 s (60 k-points) on 16 vCPUs (Intel Xeon).", "Our DFT code, r²SCAN single point with band energies, 3 runs (76 atoms): from 26 s (36 k-points, bands at 4 k-points) to 76 s (18 k-points, bands at 70 k-points) on 16 vCPUs (Intel Xeon), summing to 2.5 min.", "Our DFT code, HSE06 single point with band energies (76 atoms, 12 k-points, bands at 4 k-points): 7.5 min on 32 vCPUs (Intel Xeon).", "Our DFT code, r²SCAN DFPT Γ-point phonons, permittivity and Born charges with their ground state (76 atoms, 36 k-points, further k-points of its own for the field's response): 13 min on 16 vCPUs (Intel Xeon).", "pydefect, finite-size charge corrections, 10 runs: 2 to 4 s each on 4 vCPUs, summing to 27 s.", "Its runs, timed or not, include those on the perfect crystal, and the semilocal search for the defect's structures."]}}